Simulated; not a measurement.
{"series": "The residual resistivity of CaSi2 (space group R-3m) as it loses its order", "what_changes": "the long-range chemical order, and lastly the lattice", "about": "These values are gathered from the members' own records, and the series may have further members that aren't given here. A pair of members is compared in the methods that have both. The methods disagree on it if two put it in opposite orders, each by more than any stated margin, and it's otherwise too close to tell if one is within that margin. Signs are counted likewise. A percentage is null where the mean size is within the margin. Agreement between methods doesn't show that they're right.", "quantities": [{"quantity": "the residual resistivity, in µΩ·cm", "methods_and_checks": [{"for": ["an order of 0.75"], "about": "The Kubo–Greenwood formula on plane-wave DFT in VASP, with our own extrapolation from an added scattering rate η to none, in three random supercells of about 200 sites, with their atoms at rest after relaxations by a learned potential and then PBEsol. The cells' scatter leaves a value unsure by several per cent or more, in all the methods alike, so close members' order is unsure. We didn't calculate whether a crystal would hold so much disorder. We compared about 680 of our results with about 3 defects for each 100 sites, in PBEsol, with the dilute limit by another method and program, which they needn't match exactly. In hosts with ample carriers, about 530 defects with no spin gave a median of 0.99 times that limit, with four fifths between 0.78 and 1.22 times, and all between 0.3 and 2.5. Another 70 weak scatterers, whose limit is under 5 µΩ·cm, gave 0.8 to 2.3 times, and 34 that were run with spin 0.2 to 1.9. In semimetals and other hosts with few carriers, 46 gave 0.1 to 3.3 times. That leaves out the cases that we call unresolved and ten whose guests lay in another place, and no larger amount was compared. The functionals share these errors, so their spread is no bound on them. This method narrowly passed its lab check on crystals. r²SCAN (or PBEsol, for three with moments) was off by a factor of 1.32 on average, where our limit for passing is 1.35, against the measured residual resistivities of 21 crystals with 2 to 26% of vacancies or solutes. It gave 0.6 to 1.3 times the measured value, but 3.5 times for one nitride whose perfect crystal is unstable. It put in the right order all ten pairs that differ only in amount, and whose measured values differ by over 20%. None had interstitials or exchanged atoms, and none was of NiAl, TiN, Ru, Mo, Rh or Ir."}, {"for": ["amorphous"], "about": "The Kubo–Greenwood formula on plane-wave DFT in VASP, with our own extrapolation from an added scattering rate η to none, in three glasses of about 140 atoms that a learned potential quenched, with their atoms at rest after relaxations by a learned potential and then PBEsol. The cells' scatter leaves a value unsure by several per cent or more, in all the methods alike, so close members' order is unsure. We haven't tested the size of the glass's cell, or the speed of its quench. This method missed its lab check on glasses. r²SCAN (or PBEsol, for one with moments) was off by a factor of 1.5 on average, where our limit for passing is 1.35, against the measured resistivities of 14 amorphous alloys of transition metals with Si, Al or N. It was too low for 12 of them, and sevenfold too low for the richest in Si. It also put two of Ti with Si in the wrong order, among three pairs that differ only in composition. All were of two elements, only one had N, and none had Cu, Ru, Rh, Ir, B, C, O or two transition metals."}], "members": [{"member": "an order of 0.75", "note": "In r²SCAN the cells differ so much that the value is over 15% unsure. Above about 300 µΩ·cm, localisation and the functionals' too small gaps matter, so the true value may be far higher. The methods differ by over 30%. In the relaxation up to 24% of a cell's atoms on sites moved by over 0.6 Å, so the lattice has partly rebuilt itself, and the name says only how it began.", "r²SCAN": 775.0, "PBEsol": 548.0, "LDA": 556.0}, {"member": "amorphous", "note": "In r²SCAN the cells have so few levels near the Fermi level that the extrapolation is doubtful. Above about 300 µΩ·cm, localisation and the functionals' too small gaps matter, so the true value may be far higher. In our lab check, glasses with 65% of Si or more came out too low, by up to sevenfold. The methods differ by over 30%.", "r²SCAN": 889.0, "PBEsol": 646.0, "LDA": 645.0}], "agreement": {"margin": 2.0, "all methods": {"on_each_member's_sign": {"agree": 2, "disagree": 0}, "on_each_pair's_order": {"agree": 1, "disagree": 0}}, "PBEsol against r²SCAN": {"on_each_member's_sign": {"agree": 2, "disagree": 0}, "on_each_pair's_order": {"agree": 1, "disagree": 0}, "mean_difference": -235.0, "mean_absolute_difference_as_percent_of_the_mean_size": 28.2, "mean_absolute_difference_in_changes_between_members_as_percent_of_their_mean_size": 14.0}, "LDA against r²SCAN": {"on_each_member's_sign": {"agree": 2, "disagree": 0}, "on_each_pair's_order": {"agree": 1, "disagree": 0}, "mean_difference": -232.0, "mean_absolute_difference_as_percent_of_the_mean_size": 27.8, "mean_absolute_difference_in_changes_between_members_as_percent_of_their_mean_size": 21.9}}}]}